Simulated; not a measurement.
{"material": "amorphous ZrO₂", "defect": "interstitial Ca", "method": "These results are calculated by density functional theory, in the hybrid HSE06 unless a key names another functional. The film is modelled by 6 periodic cells, with no surface, which were chosen from 12 for a low energy and a wide gap. First the learned potential PET-MAD-S 1.6 quenched them from the melt at about 70 K/ps, with springs to keep hot anions from pairing. r²SCAN then aged each by keeping whichever of over 100 local disturbances lowered it, and r²SCAN+rVV10 relaxed it to zero stress. Plain r²SCAN then relaxed its atoms once more. Each site is a random hollow of a cell. The film only relaxes about the defect, and isn't melted or annealed with it, so an impurity that was there during growth may be bonded otherwise. The search can move the defect by a bond or more, and to another place at each charge. Our plane-wave PAW DFT code relaxed each charge at fixed volume and spin, first in r²SCAN (500 eV) from distorted starts and from the neighbouring charges' structures, and then in HSE06 (450 eV) from the best of those, at Γ. Spin–orbit coupling and zero-point motion are left out. Charged cells have Kumagai and Oba's correction, and vertical levels that of Gake et al., both in our own code, with the film's dielectric constants from perturbation theory in r²SCAN, at Γ in one to three of its cells.", "known_error": "In our tests, mostly on vacancies, H and main-group guests in oxides and nitrides, a site's thermodynamic level in HSE06 moved by 0.05 eV in VASP at the same structures (root mean square), by 0.2 in a cell four times as large, and by 0.2 with 60% more starts, which moved a mean of six sites by 0.1. Most hardly moved, and a few by 1 eV or more. Those starts moved HSE06's vertical levels by 0.4 eV, and formation energies in both HSE06 and r²SCAN by 0.2, apart from two sites in Si₃N₄. Where we compared them, HSE06's gaps of such cells lay from about 1.5 eV under measured ones (SiO₂ and AlN) to about 1 over (Nb₂O₅), so whether a level near an edge is in a real film's gap isn't settled.", "check_against_measurements": "In HSE06, eleven vertical levels in amorphous oxides were 0.9 eV from measured absorption, photoemission and detrapping energies (root mean square), which misses our bar of 0.6, though an absorption also has the attraction that these leave out. The error in a change was 1.2 eV, against 2.1 for predicting none. HSE06's thermodynamic levels in two silicate glasses failed against redox potentials in melts: under 80% of pairs were in order, and changes were worse than predicting none. A melt compensates each charge and these cells don't, and the errors follow the defect's charge, by about 1 eV for each unit.", "definitions": "A level is the Fermi level at which two relaxed charges are equal in energy, whatever barrier lies between them. A vertical level keeps the atoms of its first charge, and has no attraction between electron and hole. Each method's edges are its own highest filled and lowest empty levels of the same cell with nothing added. They can be tail states, and they and the film's own traps can lie on the miscoordinated atoms that a fast quench leaves. U is the level at which a charge gains an electron less that at which it loses one. It is given only at sites where every carrier is on or beside the defect, and the spin on the Ca changes in both steps with no bond between anions made or broken, so its mean needn't be the difference of the mean levels. A carrier counts as spread if under about half of it lies in a sphere of 15 atoms' volume. So small a cell can't hold a shallow, hydrogen-like state. A state with no unpaired electron is spin-restricted. Each method has its own state of each charge, which is the lowest that it found, except that one with a spread carrier has to be 0.7 eV lower to count, and one with a carrier trapped elsewhere 0.5 eV. Charges that weren't tried can be lower, as the film itself can trap further carriers. A bond is any contact within 0.45 Å of the covalent radii's sum that no third atom bridges at over 80°. Formation energies have the Fermi level at the method's own valence edge, and exchange atoms with fcc Ca. They leave out what the glass itself gained, where undoing the defect shows a gain. If the Ca held all the change, its formal valence would be the charge. An atom's spin or share is that in its Voronoi cell.", "charges_tried": ["+2", "+1", "0"], "site": "2 of 6", "place_angstrom": [1.68, 9.72, 5.35], "the_host_cells_atoms_by_number_of_bonds_in_r2scan": {"O": {"2": 3, "3": 43, "4": 26}, "Zr": {"5": 1, "6": 15, "7": 16, "8": 4}}, "structure_before_relaxing_made_from_the_r2scan_host": {"lattice_angstrom": [[10.861, 0.151, -0.11], [0.15, 10.76, 0.045], [-0.113, 0.045, 11.464]], "positions_angstrom": {"O1": [0.73, 4.31, 7.29], "O2": [6.19, 6.11, 2.67], "O3": [8.78, 1.59, 7.95], "O4": [4.35, 8.71, 2.46], "O5": [4.2, 3.57, 3.59], "O6": [9.13, 3.8, 9.23], "O7": [7.6, 9.47, 9.8], "O8": [1.07, 7.69, 3.89], "O9": [5.86, 8.81, 6.15], "O10": [7.68, 1.45, 10.52], "O11": [7.83, 4.8, 4.19], "O12": [6.76, 4.52, 10.33], "O13": [4.13, 9.44, 11.27], "O14": [4.54, 1.29, 11.32], "O15": [1.92, 7.58, 10.97], "O16": [0.41, 2.26, 9.18], "O17": [2.06, 2.89, 0.31], "O18": [6.11, 3.83, 1.19], "O19": [1.89, 5.22, 5.14], "O20": [6.24, 3.5, 5.52], "O21": [0.19, 0.56, 0.43], "O22": [4.6, 7.07, 7.99], "O23": [7.41, 7.14, 4.8], "O24": [0.77, 10.2, 3.79], "O25": [3.66, 10.44, 4.67], "O26": [0.07, 10.2, 6.84], "O27": [3.08, 10.4, 7.68], "O28": [3.69, 4.33, 6.91], "O29": [3.76, 1.9, 5.94], "O30": [10.2, -0.07, 9.42], "O31": [2.92, 2.02, 8.66], "O32": [1.68, 2.32, 4.25], "O33": [6.6, 6.89, 9.81], "O34": [0.8, 1.76, 6.66], "O35": [5.22, 6.02, 5.3], "O36": [10.17, 5.62, 4.28], "O37": [10.24, 1.79, 2.98], "O38": [8.07, 9.63, 7.39], "O39": [2.84, 6.3, 2.16], "O40": [9.06, 10.29, 1.9], "O41": [8.75, 6.04, 10.92], "O42": [6.71, 9.46, 3.83], "O43": [2.85, 5.44, 9.22], "O44": [2.15, 10.86, 10.16], "O45": [7.63, 2.49, 3.04], "O46": [9.8, 7.99, 6.16], "O47": [0.65, 5.04, 10.47], "O48": [8.58, 4.92, 1.79], "O49": [0.96, 8.74, 9.03], "O50": [7.55, 6.92, 7.42], "O51": [1.6, 6.89, 7.17], "O52": [6.26, 4.65, 7.89], "O53": [5.37, 1.07, 2.92], "O54": [9.03, 4.99, 6.86], "O55": [10.57, 6.73, 1.85], "O56": [10.1, 6.87, 8.51], "O57": [10.09, 3.06, 0.39], "O58": [6.09, 0.96, 6.67], "O59": [9.24, 8.35, 3.64], "O60": [0.41, 4.04, 2.4], "O61": [6.71, 10.44, 1.16], "O62": [7.72, 7.58, 1.28], "O63": [10.16, 8.82, 0.2], "O64": [8.83, 10.87, 4.72], "O65": [4.8, 6.33, 11.43], "O66": [9.67, 2.81, 5.3], "O67": [4.3, 3.73, 10.22], "O68": [3.55, 7.81, 4.91], "O69": [1.77, 8.99, 1.58], "O70": [2.76, 0.76, 2.15], "O71": [5.67, 1.89, 8.96], "O72": [5.43, 10.08, 8.53], "Zr73": [6.92, 5.76, 0.53], "Zr74": [5.48, 7.71, 4.08], "Zr75": [2.1, 3.29, 6.04], "Zr76": [3.45, 6.35, 6.39], "Zr77": [9.7, 1.86, 10.3], "Zr78": [2.2, 3.52, 9.95], "Zr79": [5.98, 2.73, 10.94], "Zr80": [10.01, 8.99, 7.95], "Zr81": [4.66, 10.47, 6.44], "Zr82": [8.51, 6.56, 3.11], "Zr83": [-0.11, 6.03, 6.3], "Zr84": [7.44, 0.43, 2.96], "Zr85": [0.94, 1.93, 1.68], "Zr86": [8.24, 5.58, 8.99], "Zr87": [4.92, 5.52, 9.45], "Zr88": [8.14, 9.26, 0.3], "Zr89": [8.09, 9.03, 5.37], "Zr90": [9.41, 3.56, 3.41], "Zr91": [4.7, 10.61, 1.38], "Zr92": [6.38, 8.25, 8.31], "Zr93": [7.22, 0.53, 8.55], "Zr94": [1.25, 6.65, 9.27], "Zr95": [5.25, 2.88, 7.09], "Zr96": [7.05, 5.39, 6.02], "Zr97": [2.51, 9.1, 3.61], "Zr98": [10.63, 8.91, 2.32], "Zr99": [10.33, 5.08, 0.46], "Zr100": [10.6, 0.93, 4.9], "Zr101": [3.9, 0.38, 9.58], "Zr102": [9.94, 3.18, 7.4], "Zr103": [0.9, 9.53, 11.03], "Zr104": [3.56, 7.54, 0.77], "Zr105": [1.12, 0.43, 8.23], "Zr106": [6.09, 3.96, 3.24], "Zr107": [1.28, 5.77, 3.23], "Zr108": [3.61, 1.68, 3.81], "Ca109": [1.68, 9.72, 5.35]}}, "gap_in_hse06_ev": 5.35, "gap_in_r2scan_ev": 4.2, "levels": [{"charges": "+2/+1", "above_valence_edge_in_hse06_ev": 4.33, "below_conduction_edge_in_hse06_ev": 1.02, "above_valence_edge_in_r2scan_ev": 3.57, "notes_on_hse06": ["Here a carrier lies mainly on the film's atoms beyond the defect's first neighbours at charge +1, in a trap that the film has anyway or that the defect made."]}, {"charges": "+1/0", "above_valence_edge_in_hse06_ev": 4.6, "below_conduction_edge_in_hse06_ev": 0.75, "above_valence_edge_in_r2scan_ev": 3.78, "notes_on_hse06": ["Here a carrier lies mainly on the film's atoms beyond the defect's first neighbours at charge +1 and 0, in a trap that the film has anyway or that the defect made."]}], "states_in_hse06": [{"charge": "+2", "unpaired_electrons": 0, "lowest_of_the_charges_tried_at_fermi_levels": "below 4.33 eV", "formation_energy_in_r2scan_ev": -8.28, "correction_included_in_hse06_ev": 0.73, "bonds_of_the_added_Ca": "O at 2.22, O at 2.23, O at 2.34, O at 2.41, O at 2.47, O at 2.49, O at 2.70, O at 2.74 Å", "unpaired_electrons_tried_in_either_method": [0], "starts": {"HSE06": 1, "r²SCAN": 9}, "largest_force_ev_per_angstrom": 0.018, "relaxed_positions_of_atoms_that_moved_over_0.15_angstrom": {"O2": [6.32, 5.91, 2.58], "O5": [4.33, 3.51, 3.49], "O7": [7.89, 9.36, 9.62], "O18": [6.26, 3.71, 1.13], "O24": [1.22, 10.33, 4.5], "O25": [4.07, 10.35, 4.53], "O26": [-0.11, 10.3, 7.02], "O27": [2.88, 10.3, 7.46], "O32": [1.86, 2.49, 4.17], "O37": [10.4, 1.74, 3.07], "O38": [7.99, 9.69, 7.26], "O40": [9.11, 10.15, 1.83], "O44": [2.18, 10.73, 10.1], "O45": [7.79, 2.41, 3.07], "O46": [9.95, 8.04, 6.32], "O53": [5.49, 1.11, 2.8], "O56": [9.99, 6.9, 8.7], "O63": [10.15, 8.7, 0.08], "O68": [3.35, 7.94, 5.05], "O69": [1.6, 9.13, 1.61], "O70": [2.79, 0.62, 2.25], "Zr74": [5.36, 8.01, 4.33], "Zr80": [9.73, 8.99, 8.28], "Zr89": [8.25, 8.99, 5.34], "Zr97": [2.54, 9.26, 3.47], "Zr98": [10.57, 8.66, 2.19], "Zr106": [6.22, 3.86, 3.18], "Ca109": [1.37, 8.83, 6.28]}}, {"charge": "+1", "unpaired_electrons": 1, "carriers": "some trapped elsewhere in the film", "lowest_of_the_charges_tried_at_fermi_levels": "above 4.33 eV and below 4.60 eV", "formation_energy_in_r2scan_ev": -4.71, "correction_included_in_hse06_ev": 0.33, "bonds_of_the_added_Ca": "O at 2.21, O at 2.23, O at 2.34, O at 2.43, O at 2.45, O at 2.51, O at 2.71, O at 2.77 Å", "atoms_with_most_spin": [{"atom": "Zr101", "spin": 0.33, "from_the_added_atom_angstrom": 4.7, "bonds": "O at 2.03, O at 2.06, O at 2.06, O at 2.10, O at 2.32, O at 2.37 Å"}, {"atom": "Zr81", "spin": 0.27, "from_the_added_atom_angstrom": 3.7, "bonds": "O at 2.05, O at 2.06, O at 2.06, O at 2.10, O at 2.24, O at 2.29 Å"}], "other_minima": [{"uncorrected_energy_over_this_in_hse06_ev": 0.19, "unpaired_electrons": 1}, {"uncorrected_energy_over_this_in_hse06_ev": 0.27, "unpaired_electrons": 1}], "unpaired_electrons_tried_in_either_method": [1], "starts": {"HSE06": 3, "r²SCAN": 14}, "largest_force_ev_per_angstrom": 0.017, "relaxed_positions_of_atoms_that_moved_over_0.15_angstrom": {"O2": [6.32, 5.9, 2.56], "O5": [4.34, 3.49, 3.45], "O7": [7.94, 9.35, 9.62], "O13": [4.12, 9.26, 11.41], "O14": [4.57, 1.2, 11.21], "O18": [6.26, 3.69, 1.12], "O24": [1.2, 10.33, 4.51], "O25": [4.03, 10.38, 4.56], "O26": [-0.12, 10.29, 7.03], "O27": [2.89, 10.37, 7.53], "O31": [2.77, 2.14, 8.52], "O32": [1.86, 2.51, 4.25], "O35": [5.15, 6.17, 5.28], "O37": [10.41, 1.75, 3.08], "O38": [8.02, 9.69, 7.26], "O40": [9.08, 10.15, 1.83], "O45": [7.77, 2.41, 3.06], "O46": [9.97, 8.03, 6.32], "O53": [5.45, 1.07, 2.77], "O56": [9.99, 6.92, 8.71], "O61": [6.72, 10.3, 1.1], "O68": [3.33, 7.96, 5.09], "O69": [1.6, 9.15, 1.63], "Zr74": [5.35, 8.05, 4.35], "Zr80": [9.73, 8.99, 8.3], "Zr89": [8.26, 8.99, 5.34], "Zr97": [2.54, 9.27, 3.49], "Zr98": [10.58, 8.68, 2.17], "Zr100": [10.5, 0.98, 5.02], "Zr101": [3.88, 0.6, 9.31], "Zr105": [1.01, 0.52, 8.31], "Zr106": [6.22, 3.87, 3.17], "Ca109": [1.41, 8.86, 6.33]}}, {"charge": "0", "unpaired_electrons": 0, "carriers": "some trapped elsewhere in the film", "lowest_of_the_charges_tried_at_fermi_levels": "above 4.60 eV", "formation_energy_in_r2scan_ev": -0.93, "bonds_of_the_added_Ca": "O at 2.21, O at 2.23, O at 2.35, O at 2.41, O at 2.43, O at 2.54, O at 2.69, O at 2.81 Å", "trapped_pairs": [{"what": "a pair of electrons", "mainly_on": [{"atom": "Zr101", "share": 0.26, "from_the_added_atom_angstrom": 4.7, "bonds": "O at 2.07, O at 2.08, O at 2.09, O at 2.17, O at 2.30, O at 2.32 Å"}, {"atom": "Zr81", "share": 0.23, "from_the_added_atom_angstrom": 3.7, "bonds": "O at 2.06, O at 2.09, O at 2.11, O at 2.14, O at 2.24, O at 2.30 Å"}, {"atom": "Zr95", "share": 0.11, "from_the_added_atom_angstrom": 6.2, "bonds": "O at 2.01, O at 2.09, O at 2.09, O at 2.15, O at 2.15, O at 2.28 Å"}]}], "other_minima": [{"uncorrected_energy_over_this_in_hse06_ev": 0.11, "unpaired_electrons": 2}], "unpaired_electrons_tried_in_either_method": [0, 2], "starts": {"HSE06": 2, "r²SCAN": 21}, "largest_force_ev_per_angstrom": 0.037, "relaxed_positions_of_atoms_that_moved_over_0.15_angstrom": {"O2": [6.33, 5.89, 2.57], "O5": [4.33, 3.5, 3.4], "O7": [7.98, 9.35, 9.62], "O13": [4.12, 9.23, 11.44], "O14": [4.59, 1.2, 11.2], "O18": [6.28, 3.68, 1.13], "O24": [1.18, 10.32, 4.52], "O25": [4.02, 10.39, 4.54], "O26": [-0.1, 10.29, 7.05], "O27": [2.91, 10.4, 7.53], "O31": [2.76, 2.24, 8.44], "O32": [1.86, 2.52, 4.25], "O35": [5.14, 6.17, 5.28], "O37": [10.41, 1.75, 3.09], "O40": [9.09, 10.15, 1.84], "O45": [7.78, 2.4, 3.07], "O46": [9.98, 8.04, 6.32], "O53": [5.46, 1.07, 2.76], "O56": [10.0, 6.93, 8.71], "O58": [6.28, 1.04, 6.61], "O61": [6.73, 10.29, 1.1], "O68": [3.34, 7.98, 5.11], "O69": [1.62, 9.15, 1.64], "O71": [5.78, 2.0, 8.91], "Zr74": [5.35, 8.05, 4.36], "Zr80": [9.76, 9.01, 8.3], "Zr81": [4.72, 10.66, 6.51], "Zr89": [8.25, 8.97, 5.35], "Zr97": [2.55, 9.29, 3.5], "Zr98": [10.6, 8.68, 2.17], "Zr100": [10.49, 0.97, 5.03], "Zr101": [3.92, 0.68, 9.21], "Zr105": [1.05, 0.54, 8.32], "Zr106": [6.22, 3.86, 3.19], "Ca109": [1.45, 8.88, 6.36]}}]}